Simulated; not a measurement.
{"formula": "BaHTe", "space_group": "R3m", "property": "relaxed structure and formation energy", "method": {"name": "r²SCAN+rVV10", "program": "dft"}, "notes": ["A learned potential took the relaxation's first steps, and DFT finished it. No distortion of lower symmetry was looked for, except any that an order of spins or orbitals brings, so the crystal may be unstable against one.", "The values with spin–orbit coupling rest on a further run, with no atom moved. All the others leave it out.", "The hull is built from a list of measured and predicted phases of these elements, in the same method. Most of those were relaxed by a learned potential and then loosely by DFT, which in a few left the potential's cell as it was.", "The formation energy leaves out zero-point energy, which matters with so much hydrogen.", "A label such as Ba1 counts that element's sites, in the structure's order.", "The formation energy is relative to bcc Ba, H₂ molecules and trigonal Te.", "Our list of phases has no other structure of this formula, so none was compared.", "The gap in r²SCAN+rVV10 is typically 20 to 30% too narrow, by our tests.", "With spin–orbit coupling a gap in r²SCAN+rVV10 is usually too narrow, so it needn't be nearer the real one than the gap without."], "structure": {"cell": {"a": 4.874, "c": 25.603}, "sites": [["Ba", "3a", 0, 0, 0], ["Ba", "3a", 0, 0, 0.1693], ["H", "3a", 0, 0, 0.3233], ["H", "3a", 0, 0, 0.3531], ["Te", "3a", 0, 0, 0.5832], ["Te", "3a", 0, 0, 0.7533]], "relaxed_in": "r²SCAN+rVV10", "before_relaxation": {"source": "a calculated one from the Alexandria database", "space_group": "R3m", "cell": {"a": 4.942, "c": 25.77}, "sites": [["Ba", "3a", 0, 0, 0], ["Ba", "3a", 0, 0, 0.1696], ["H", "3a", 0, 0, 0.3241], ["H", "3a", 0, 0, 0.354], ["Te", "3a", 0, 0, 0.5834], ["Te", "3a", 0, 0, 0.7535]]}}, "values": {"formation_energy_eV_per_atom": -1.381, "energy_above_hull_meV_per_atom": 29, "cohesive_energy_eV_per_atom": 3.74, "band_gap_eV": 2.41, "gap_is_direct": false, "least_direct_gap_eV": 2.68, "density_g_per_cm3": 5.03, "volume_Å3_per_atom": 29.26, "magnetic_order": "none", "formation_energy_with_spin_orbit_eV_per_atom": -1.377, "band_gap_with_spin_orbit_eV": 2.25, "least_direct_gap_with_spin_orbit_eV": 2.53, "dimensions_of_bonding": 3, "is_polar": true, "nearest_neighbours_Å": {"H–H": 0.76, "Ba–H": 2.83, "H–Te": 3.29, "Ba–Te": 3.49}, "neighbours": {"Ba1": "6 H (3 at 2.83 and 3 at 2.86 Å) and 6 Te (3 at 3.53 and 3 at 3.58 Å)", "Ba2": "6 Te (3 at 3.49 and 3 at 3.52 Å) [BaTe₆ octahedron]", "H1": "1 H at 0.76 Å and 3 Ba at 2.83 Å", "H2": "1 H at 0.76 Å and 3 Ba at 2.86 Å", "Te1": "3 H at 3.38 Å and 6 Ba (3 at 3.49 and 3 at 3.53 Å)", "Te2": "3 H at 3.29 Å and 6 Ba (3 at 3.52 and 3 at 3.58 Å)"}, "lowest_mixture_of_other_formulas": [{"formula": "BaTe", "space_group": "Fm-3m", "share_of_atoms": 0.667, "formation_energy_eV_per_atom": -2.114, "structure_is_from": "the Materials Project"}, {"formula": "H2", "space_group": "I4/mmm", "share_of_atoms": 0.333, "formation_energy_eV_per_atom": -0.004, "structure_is_from": "the Materials Project"}], "energy_above_that_mixture_meV_per_atom": 29}, "notes_on_the_results": {"notes": ["Through its 6 H and 6 Te, Ba1 shares faces with 7 Ba, edges with 3 Ba, and corners with 9 Ba. Through its 6 Te, Ba2 shares a face with 1 Ba, edges with 9 Ba, and corners with 9 Ba (Ba–Te–Ba 133 to 179°).", "No moments survive from a start with parallel spins.", "The band gap is indirect, from Γ to the zone-boundary point k = (0, 0.5, 1). The least direct gap lies at Γ. Here k is in the reciprocal axes of the conventional cell."], "on_the_method": {"known_error": "On compounds with a large volume per atom in our tests, it missed measured formation enthalpies by 0.06 eV per atom and volumes by 1.7% on average. Its competing phases and elements may have used any of our builds. Put on one zero, their energies agreed within 0.13 meV per atom in nine of ten, but about one magnetic run in fifty ended in another state."}}, "run_times": {"relaxation_and_ground_state": ["The learned potential PET-MAD, first guess at the structure, which DFT may not use (6 atoms): 8 s on 4 vCPUs (AMD EPYC).", "r²SCAN+rVV10 single point, 3 runs (6 atoms): from 3 s (32 k-points) to 14 s (256 k-points) on 4 vCPUs (Intel Xeon), summing to 26 s.", "r²SCAN+rVV10 relaxation (6 atoms, 50 k-points, 5 steps): 11 s on 4 vCPUs (Intel Xeon).", "r²SCAN+rVV10 single point with band energies, 3 runs (6 atoms, 50 k-points): from 7 s (bands at 20 k-points) to 9 s (bands at 19 k-points) on 4 vCPUs, summing to 25 s.", "r²SCAN+rVV10+SOC single point with band energies (6 atoms, 32 k-points, bands at 8 k-points): 7 s on 4 vCPUs (Intel Xeon).", "r²SCAN+rVV10+SOC single point with band energies (6 atoms, 32 k-points, with a search for the band edges over many further k-points): 4 s on 16 vCPUs (Intel Xeon).", "Together these used 6.2 vCPU-minutes."]}}